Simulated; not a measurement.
{"material": "A free film of tetragonal (P4₂/nmc) HfO2 with (101) faces, 6 layers of cations thick, at its crystal's own lattice, bare, doped with 1 × (1 Mg for Hf and 1 O vacancy) in the cell", "series": ["A free film of tetragonal (P4₂/nmc) HfO2 with (101) faces, 6 layers of cations thick, at its crystal's own lattice, bare, doped with 1 × (a dopant's neutral group) in the cell. What changes is the dopant.", "A free film of HfO2, 6 layers of cations thick, with 4 in each, at its crystal's own lattice, doped with 1 × (1 Mg for Hf and 1 O vacancy) in the cell. What changes is the phase and its face.", "A free film of a compound in the phase tetragonal (P4₂/nmc) with (101) faces, 6 layers of cations thick, at its crystal's own lattice, bare, doped with 1 × (1 Mg for the host's cation and 1 O vacancy) in the cell. What changes is the compound."], "method": "Plane-wave PAW DFT in VASP 6.6.1, with static nuclei and a 600 eV cutoff, on a neutral periodic film of Hf23MgO47 with 14 Å of vacuum and a dipole correction. It was cut from the crystal's r²SCAN+rVV10 structure (indexed on a cell of 3.565, 3.565 and 5.157 Å at 90.0°, 90.0° and 90.0°), with a face of 7.131 × 7.212 Å at 60.4°. Energies are on a 1×2 k-mesh that is shifted off Γ. Levels are on a 2×2 one with Γ, which can miss a band's edge, and so are HSE06's energies, as differences from r²SCAN+rVV10's. One-shot HSE06 is HSE06's energy and levels on r²SCAN+rVV10's orbitals, without self-consistency. There is no vibrational energy, substrate or electrode. The cell has 24 cation sites, 4 in each layer, so the dopants aren't dilute. At each depth the learned potential PET-MAD, with an electrostatic term of ours, searched their sites and surroundings, from the undoped film's r²SCAN+rVV10 structure. The dopants stay in the named layers of cations, or for an anion beside them, and anything that only balances their charge may lie about a layer further. The middle is only 2 layers under a face's, so it isn't the bulk. It is both central layers, which dopants may share, so the sign of the vacuum's step there can depend on which the search took. r²SCAN+rVV10 relaxed the lowest few, with every atom free and steps from PET-MAD, and the other functionals' values are single points on the lowest that keeps the phase, or failing that the lowest. For the solution energy the undoped film takes up 1 cation of rock-salt MgO and gives off 1 cation of monoclinic HfO2. By our own mark, a doped film keeps its phase if the bonds of the half of its cations that lie furthest from the dopants are, as vectors, within 0.16 Å of the undoped film's on average.", "known_errors": ["r²SCAN+rVV10's segregation energies, against 4 estimated from annealed surfaces (Y in ZrO2 and Al2O3, Ca in MgO and Mg in Al2O3): 143% off on average (our mark is 50%), and 3 are too large in size; 4 of 4 have the right sign. This missed our marks. Their trends across dopants, and the solution energies, are unchecked.", "The crystals' ionisation energies in HSE06, one-shot or self-consistent, against 9 from photoemission on oxides and GaN: 7% off on average (our mark is 10%), and 3 are too large in size; the changes between them are 71% off (mark 50%), and 24 of 27 go the right way. This missed our marks.", "A search with twice the effort, from another seed, found a lower form, by over 0.05 eV a cell, in 3 of 35 of the dopants' depths that keep their phase. The largest gain was 1.05 eV a cell, or 70% of their mean solution energy.", "In PBEsol, Quantum ESPRESSO's energies for each area differ from VASP's by 1.1% on average, in 82 of our bare films.", "On average over the 348 of our bare HfO2 films that had both, one-shot HSE06 differs from self-consistent HSE06 by 0.3% in the energy for each area, +0.05 eV (+0.6%) in the ionisation energy and +0.13 eV (+2.5%) in the gap.", "Another code, our DFT code, with its own PAW files, puts the polar, antipolar and tetragonal crystals' r²SCAN+rVV10 energies over the monoclinic's within 2.1 meV per cation of VASP's, and within 3.5%.", "A dopant's own empty level may be further off. One-shot gaps are wider than self-consistent ones by 10% in TiO2, 32% in CeO2, and within 5% of them in our other compounds that had both.", "A doped film often has several nearly tied forms, and which is lowest can change the vacuum's step by 1 eV, or as much as its whole size."], "doubts": ["Some of these results are doubtful; see the notes after them."], "thickness_at_the_crystal's_density_nm": 1.76, "segregation_energy_eV_per_Mg": {"about": "The film's energy with the dopants there, over that with them in its middle.", "in the top layer": {"r²SCAN+rVV10": -0.939, "r²SCAN": -0.87, "PBEsol": -0.818, "LDA": -0.896, "one-shot HSE06": -0.852, "methods_agree_on_the_sign": "yes"}, "in the second layer": {"r²SCAN+rVV10": 0.093, "r²SCAN": 0.204, "PBEsol": 0.039, "LDA": -0.143, "one-shot HSE06": 0.266, "methods_agree_on_the_sign": "no"}}, "about_the_edges": "Against the vacuum beside each face. The film's own edges are its last filled and first empty levels, wherever in the film they lie.", "the_undoped_film's_own_edges_eV": {"r²SCAN+rVV10": {"top": {"ionisation_energy": 7.16, "electron_affinity": 2.4}, "bottom": {"ionisation_energy": 7.15, "electron_affinity": 2.4}, "gap": 4.76}, "one-shot HSE06": {"top": {"ionisation_energy": 7.91, "electron_affinity": 1.93}, "bottom": {"ionisation_energy": 7.9, "electron_affinity": 1.93}, "gap": 5.97}}, "about_the_sites": "Coordinations are Hoppe's effective ones, with their weighted bond lengths, and charges are Bader's. A vacancy's place is the undoped film's O site that is left over when the others are paired with the doped film's anions. Those often move so that two or more sites share the vacancy, and another of them, a few Å away, could then as well have been given.", "with_the_dopants": {"in the top layer": {"search": "PET-MAD relaxed 668 starts, of which 449 left the phase, and r²SCAN+rVV10 relaxed 6. Of PET-MAD's starts, 8 came from the forms that like dopants or hosts take. The others ended +0.00 (out of the phase), +0.00 (out of the phase), +0.00 (out of the phase), +0.00 (out of the phase) and +0.00 (out of the phase) eV from this one.", "r²SCAN+rVV10_change_in_the_bonds_far_from_them_A": 0.49, "that_change_in_each_layer_from_the_top_A": [0.54, 0.49, 0.5, 0.5, 0.5, 0.49], "solution_energy_eV_per_Mg": {"r²SCAN+rVV10": -0.879, "r²SCAN": -1.1, "PBEsol": -0.875, "LDA": -0.56, "one-shot HSE06": -1.286, "methods_agree_on_the_sign": "yes"}, "change_from_the_undoped_film_in_the_top's_vacuum_over_the_bottom's_eV": {"r²SCAN+rVV10": 2.03, "r²SCAN": 2.03, "PBEsol": 1.81, "LDA": 1.79}, "the_film's_own_edges_eV": {"r²SCAN+rVV10": {"top": {"ionisation_energy": 6.62, "electron_affinity": 4.19}, "bottom": {"ionisation_energy": 4.59, "electron_affinity": 2.16}, "gap": 2.43}, "one-shot HSE06": {"top": {"ionisation_energy": 7.38, "electron_affinity": 3.77}, "bottom": {"ionisation_energy": 5.35, "electron_affinity": 1.74}, "gap": 3.61}}, "r²SCAN+rVV10_sites": [{"what": "Mg", "depth_under_the_top_layer_A": 0.26, "coordination": 4.5, "bond_A": 2.109, "bader_charge_e": 1.72}, {"what": "O vacancy", "depth_under_the_top_layer_A": 0.68, "distances_to_those_before_A": [3.82]}]}, "in the second layer": {"search": "PET-MAD relaxed 733 starts, of which 419 left the phase, and r²SCAN+rVV10 relaxed 6. Of PET-MAD's starts, 11 came from the forms that like dopants or hosts take. The others ended -0.83 (out of the phase), -0.83 (out of the phase), +0.39, +0.40 and +0.41 eV from this one.", "r²SCAN+rVV10_change_in_the_bonds_far_from_them_A": 0.01, "that_change_in_each_layer_from_the_top_A": [0.51, 0.33, 0.11, 0.02, 0.01, 0.0], "solution_energy_eV_per_Mg": {"r²SCAN+rVV10": 0.153, "r²SCAN": -0.027, "PBEsol": -0.018, "LDA": 0.193, "one-shot HSE06": -0.168, "methods_agree_on_the_sign": "no"}, "change_from_the_undoped_film_in_the_top's_vacuum_over_the_bottom's_eV": {"r²SCAN+rVV10": -0.96, "r²SCAN": -0.96, "PBEsol": -0.89, "LDA": -0.88}, "the_film's_own_edges_eV": {"r²SCAN+rVV10": {"top": {"ionisation_energy": 6.19, "electron_affinity": 1.74}, "bottom": {"ionisation_energy": 7.16, "electron_affinity": 2.7}, "gap": 4.46}, "one-shot HSE06": {"top": {"ionisation_energy": 6.94, "electron_affinity": 1.48}, "bottom": {"ionisation_energy": 7.91, "electron_affinity": 2.44}, "gap": 5.46}}, "r²SCAN+rVV10_sites": [{"what": "Mg", "depth_under_the_top_layer_A": 2.77, "coordination": 6.1, "bond_A": 2.156, "bader_charge_e": 1.72}, {"what": "O vacancy", "depth_under_the_top_layer_A": 0.61, "distances_to_those_before_A": [4.17]}]}, "in the middle": {"search": "PET-MAD relaxed 583 starts, of which 549 left the phase, and r²SCAN+rVV10 relaxed 6. Of PET-MAD's starts, 11 came from the forms that like dopants or hosts take. The others ended +0.71 (out of the phase), +0.71 (out of the phase), +0.93 (out of the phase), +1.51 (out of the phase) and +1.64 (out of the phase) eV from this one.", "r²SCAN+rVV10_change_in_the_bonds_far_from_them_A": 0.55, "that_change_in_each_layer_from_the_top_A": [0.56, 0.58, 0.55, 0.56, 0.52, 0.49], "solution_energy_eV_per_Mg": {"r²SCAN+rVV10": 0.059, "r²SCAN": -0.231, "PBEsol": -0.057, "LDA": 0.336, "one-shot HSE06": -0.434, "methods_agree_on_the_sign": "no"}, "change_from_the_undoped_film_in_the_top's_vacuum_over_the_bottom's_eV": {"r²SCAN+rVV10": -0.14, "r²SCAN": -0.14, "PBEsol": -0.13, "LDA": -0.13}, "the_film's_own_edges_eV": {"r²SCAN+rVV10": {"top": {"ionisation_energy": 6.47, "electron_affinity": 2.22}, "bottom": {"ionisation_energy": 6.61, "electron_affinity": 2.36}, "gap": 4.25}, "one-shot HSE06": {"top": {"ionisation_energy": 7.22, "electron_affinity": 1.79}, "bottom": {"ionisation_energy": 7.36, "electron_affinity": 1.92}, "gap": 5.44}}, "r²SCAN+rVV10_sites": [{"what": "Mg", "depth_under_the_top_layer_A": 8.65, "coordination": 5.6, "bond_A": 2.123, "bader_charge_e": 1.71}, {"what": "O vacancy", "depth_under_the_top_layer_A": 9.39, "distances_to_those_before_A": [2.36]}]}}, "r²SCAN+rVV10_structure_with_the_dopants_in_the_top_layer": {"cell_A": [[7.131, 0.0, 0.0], [3.565, 6.269, 0.0], [0.0, 0.0, 30.6]], "fractional_positions": {"O": "0.6098 0.2862 0.7713; 0.5387 0.8170 0.7654; 0.1488 0.1928 0.7635; 0.1343 0.7988 0.7603; 0.7562 0.9576 0.7211; 0.7990 0.4335 0.7167; 0.2834 0.4399 0.7159; 0.4396 0.6980 0.6823; 0.9980 0.0353 0.6763; 0.4186 0.0907 0.6740; 0.9400 0.6468 0.6659; 0.5968 0.3096 0.6471; 0.0715 0.2912 0.6270; 0.6102 0.7847 0.6172; 0.2162 0.7000 0.6138; 0.8165 0.0103 0.5884; 0.3423 0.3155 0.5788; 0.7532 0.4218 0.5743; 0.2702 0.9690 0.5707; 0.9344 0.6286 0.5504; 0.4100 0.6047 0.5296; 0.9532 0.0997 0.5197; 0.5659 0.0092 0.5177; 0.1545 0.3253 0.4916; 0.6823 0.6304 0.4813; 0.0926 0.7359 0.4776; 0.6097 0.2828 0.4755; 0.2768 0.9416 0.4543; 0.7504 0.9194 0.4330; 0.2952 0.4135 0.4230; 0.9051 0.3236 0.4205; 0.4949 0.6393 0.3945; 0.0241 0.9436 0.3851; 0.4317 0.0515 0.3810; 0.9513 0.5957 0.3784; 0.6174 0.2552 0.3575; 0.0899 0.2340 0.3359; 0.6372 0.7311 0.3259; 0.2447 0.6399 0.3234; 0.8432 0.9439 0.2991; 0.3589 0.2657 0.2875; 0.7696 0.3747 0.2865; 0.2940 0.9132 0.2832; 0.9726 0.5566 0.2494; 0.4409 0.5605 0.2357; 0.9751 0.0533 0.2318; 0.5972 0.9565 0.2287", "Hf": "0.4539 0.6088 0.7457; 0.4443 0.1261 0.7455; 0.9296 0.1164 0.7432; 0.7446 0.9715 0.6535; 0.7484 0.4875 0.6523; 0.2617 0.4307 0.6487; 0.2676 0.9444 0.6407; 0.0770 0.2936 0.5562; 0.0887 0.7992 0.5529; 0.5988 0.7443 0.5503; 0.6116 0.2559 0.5474; 0.4179 0.6044 0.4595; 0.4311 0.1131 0.4571; 0.9382 0.0609 0.4537; 0.9520 0.5696 0.4499; 0.7591 0.9187 0.3630; 0.7681 0.4304 0.3598; 0.2810 0.3749 0.3565; 0.2918 0.8845 0.3538; 0.0880 0.2348 0.2683; 0.1283 0.7415 0.2617; 0.6172 0.7021 0.2600; 0.6431 0.1817 0.2574", "Mg": "0.9661 0.6413 0.7334"}}, "notes_on_the_results": {"doubts": ["No film that was relaxed with the dopants in the top layer keeps its phase: the bonds far from them change by 0.49 Å. So the values there, and the segregation energies that count from them, include that rearrangement of the film, and depend on the search.", "The film with the dopants in the second layer is only metastable. Another, in which the bonds far from them change by 0.49 Å, lies 0.83 eV a cell lower in r²SCAN+rVV10. No barrier towards the lower film was calculated, so this one may only rest on a shoulder on the way there.", "No film that was relaxed with the dopants in the middle keeps its phase: the bonds far from them change by 0.55 Å. So the values there, and the segregation energies that count from them, include that rearrangement of the film, and depend on the search.", "The undoped film may have such a lower form too, whether or not its own record has found one, so this doesn't show that the dopants cause it."]}, "run_times": ["a crystal's r²SCAN+rVV10 relaxation in VASP, with steps from PET-MAD, 2 runs (2 to 12 atoms): 70 to 264 s each on 8 vCPUs (AMD EPYC).", "a search of the faces with the learned potential PET-MAD, 2 runs (72 atoms): 217 to 561 s each on 16 vCPUs (AMD EPYC).", "a film's r²SCAN+rVV10 relaxation in VASP, with steps from PET-MAD, 30 runs (71 to 72 atoms): 342 to 2,333 s each on 16 vCPUs (AMD EPYC, Intel Xeon).", "a search of the dopants' sites with the learned potential PET-MAD, 12 runs (71 atoms): 399 to 793 s each on 32 vCPUs (AMD EPYC, Intel Xeon).", "a search of the dopants' sites with the learned potential PET-MAD, 7 runs (71 atoms): 58 to 143 s each on 8 vCPUs (AMD EPYC, Intel Xeon).", "a film's single points in VASP, in r²SCAN+rVV10, r²SCAN, PBEsol and the LDA, with Bader's charges by critic2, 4 runs (71 to 72 atoms): 1,050 to 1,618 s each on 16 vCPUs (AMD EPYC, Intel Xeon).", "a film's one-shot HSE06 single point in VASP, after one in r²SCAN+rVV10, 4 runs (71 to 72 atoms): 896 to 1,602 s each on 32 vCPUs (AMD EPYC, Intel Xeon).", "a crystal's single points in VASP, in r²SCAN+rVV10, r²SCAN, PBEsol and the LDA, with Bader's charges by critic2, 2 runs (2 to 12 atoms): 78 to 244 s each on 8 vCPUs (AMD EPYC).", "a crystal's one-shot HSE06 single point in VASP, after one in r²SCAN+rVV10, 3 runs (2 to 12 atoms): 25 to 234 s each on 8 vCPUs (AMD EPYC).", "a crystal's r²SCAN+rVV10 relaxation in VASP, with steps from PET-MAD (12 atoms): 473 s on 16 vCPUs (AMD EPYC).", "a crystal's single points in VASP, in r²SCAN+rVV10, r²SCAN, PBEsol and the LDA, with Bader's charges by critic2 (12 atoms): 176 s on 16 vCPUs (AMD EPYC)."]}